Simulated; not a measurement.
{"formula": "CdSnSbP", "space_group": "Cc", "property": "point defect", "of": {"defect": "C on Sb's site"}, "method": {"name": "HSE06 supercell at one k-point, with the atoms held where r²SCAN+rVV10 left them after a search in PBEsol, and corrected for its size", "program": "VASP 6.6.1, with our DFT code for the band gap and the permittivities, and pydefect 0.10.1 for the correction", "known_error": "Only two deep acceptors' levels were checked, which were 0.06 and 0.13 eV deeper than measured."}, "notes": ["Only the nearest neighbours are listed, so longer bonds may be left out.", "A shallow level's depth isn't the hybrid's own, since the model takes its mass and permittivity from the study in r²SCAN."], "caution": "Some of these results are doubtful; see the notes after them.", "values": {"host_band_gap_eV": 0.59, "stable_charges": [0, -1], "transition_levels": [{"charges": "0/-1", "above_valence_band_eV": 0.02, "below_conduction_band_eV": 0.57, "kind": "shallow acceptor"}]}, "structure": {"cell": {"a": 8.801, "b": 8.81, "c": 7.432, "beta": 125.24}, "sites": [["Cd", "4a", 0, 0.1485, 0], ["Sn", "4a", 0.0355, 0.3877, 0.5012], ["Sb", "4a", 0.1457, 0.121, 0.7504], ["P", "4a", 0.1446, 0.3806, 0.251]], "relaxed_in": "r²SCAN+rVV10", "starting_structure": "a calculated one from the Open Quantum Materials Database"}, "ground_state": {"method": "r²SCAN+rVV10", "program": "our DFT code", "energy_above_hull_meV_per_atom": 20, "magnetic_order": "none"}, "notes_on_the_results": {"notes": ["Charges from +1 to −1 were calculated, in a supercell of 48 atoms whose images lie 11.5 Å apart. There, at one mean-value k-point, away from Γ, VASP relaxed ten defect structures with PBEsol, and then, with r²SCAN+rVV10, the best at each charge that the defect held. A relaxation stops, often at its first step in the second functional, once it is predicted to gain under 4 meV more in the first or 8 meV in the second, and that gain is counted. One that runs out of steps may have up to 50 meV left. The size correction (after Kumagai and Oba) uses a static permittivity of 13.7 to 14.7 by axis, from our DFT code's perturbation theory with r²SCAN. That functional gives this crystal a direct gap of only 0.31 eV, so the permittivity is a rough one, from a coarse k-mesh that avoids the points of high symmetry.", "VASP then ran HSE06 on two of the defect's structures and on the perfect cell, with the atoms held. Those are the states that were stable in r²SCAN or might become so, and the hybrid hasn't tested any other charge. The valence-band top is the perfect cell's highest level, moved by r²SCAN's step from its k-point to the true top, and the gap of 0.6 eV is HSE06's by our DFT code. These values leave out spin–orbit coupling, which narrows the ground state's gap by 0.07 eV.", "As the Fermi level rises through the gap, the defect's charge goes from 0 to −1. (0/−1) is shallow: no deeper state of its hole was found, and a hydrogen-like model with a calculated band mass of 0.26 free-electron masses binds it by roughly 0.018 eV. No positive state was found to be stable in the gap.", "Counting from the valence-band top, the study from r²SCAN+rVV10's energies, in the same gap, has (0/−1) shallow, about 0.018 eV from the valence-band top by a hydrogen-like model.", "At a charge of −1, it has 2 Sn at 2.20 Å and 2 Cd at 2.30 Å, where Sb had 2 Sn at 2.80 Å and 2 Cd at 2.82 Å.", "In HSE06 some of the charge is in a band at a charge of 0, so that state is left out.", "These further numbers aren't settled. A state at a charge of 0 isn't counted, since some of the charge is in a band. If it is counted, then by HSE06's own states, at 0 and −1, (0/−1) lies 0.09 eV inside the valence band. The energy of so spread a hole depends on the cell. At its one k-point, the perfect crystal's highest filled level lies 0.33 eV below the valence-band top, and the hole gains up to 0.09 eV by exchange with itself.", "The remaining notes are on the crystal's structure and ground state.", "In r²SCAN+rVV10, a gap as narrow as this crystal's is often half the real one, or less."]}, "run_times": {"this_property": ["Our DFT code, r²SCAN single point, 2 runs (8 atoms): 9 s (36 k-points) and 16 s (180 k-points) on 4 vCPUs (Intel Xeon 6975P-C).", "Our DFT code, r²SCAN single point with band energies, 5 runs (8 atoms): from 8 s (100 k-points, bands at 1 k-point) to 52 s (100 k-points, bands at 177 k-points) on 4 vCPUs, summing to 1.8 min.", "Our DFT code, HSE06 single point with band energies (8 atoms, 75 k-points, bands at 4 k-points): 2.3 min on 16 vCPUs (AMD EPYC).", "Our DFT code, r²SCAN DFPT permittivity and Born charges with their ground state (8 atoms, 32 k-points): 2.9 min on 4 vCPUs (AMD EPYC 9R45).", "Our DFT code, r²SCAN DFPT Γ-point phonons with their ground state (8 atoms, 32 k-points): 21 min on 4 vCPUs (AMD EPYC 9R45).", "pydefect, finite-size charge corrections, 10 runs: 2 to 3 s each on 4 vCPUs, summing to 28 s.", "Its runs, timed or not, include those on the perfect crystal, and the semilocal search for the defect's structures."]}}